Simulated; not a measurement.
{"formula": "YbPdBi", "space_group": "F-43m", "property": "relaxed structure and formation energy", "method": {"name": "r²SCAN+rVV10", "program": "dft", "known_error": "On compounds with a large volume per atom in our tests, it missed measured formation enthalpies by 0.06 eV per atom and volumes by 1.7% on average."}, "notes": ["A learned potential took the relaxation's first steps, and DFT finished it. No distortion of lower symmetry was looked for, except any that an order of spins or orbitals brings, so the crystal may be unstable against one.", "The hull is built from a list of measured and predicted phases of these elements, in the same method. Most of those were relaxed by a learned potential and then loosely by DFT, which in a few left the potential's cell as it was.", "In our tests the cohesive energies of 22 transition metals missed by 0.4 eV per atom on average, and a compound carries its elements' errors in proportion.", "Without spin–orbit coupling, which lowers free atoms of Tl, Pb, Bi and Po, the cohesive energy is too high.", "The states at the Fermi level are averaged over about 0.1 eV.", "The formation energy is relative to fcc Yb, fcc Pd (ferromagnetic in r²SCAN+rVV10, unlike the real metal; the moments lower that metal by about 10 meV per Pd atom) and rhombohedral Bi.", "r²SCAN binds trivalent Yb too weakly, by about 0.6 eV for each Yb atom beyond its usual error, and divalent YbCl₂ by 0.4, in our tests against measurement. It also puts Yb's filled 4f levels too high, which narrows the gap of a compound of divalent Yb or closes it.", "r²SCAN+rVV10 can give a metal moments that are too large, or that the real one lacks, and can choose the wrong order."], "caution": "Some of these results are doubtful; see the notes after them.", "structure": {"cell": {"a": 6.662}, "sites": [["Yb", "4a", 0, 0, 0], ["Pd", "4c", 0.25, 0.25, 0.25], ["Bi", "4b", 0.5, 0.5, 0.5]], "relaxed_in": "r²SCAN+rVV10", "before_relaxation": {"source": "a calculated one from the Materials Project", "space_group": "F-43m", "cell": {"a": 6.777}, "sites": [["Yb", "4a", 0, 0, 0], ["Pd", "4c", 0.25, 0.25, 0.25], ["Bi", "4b", 0.5, 0.5, 0.5]]}}, "values": {"formation_energy_eV_per_atom": -0.881, "energy_above_hull_meV_per_atom": 0, "cohesive_energy_eV_per_atom": 3.96, "band_gap_eV": 0.0, "states_at_fermi_level_per_eV_per_atom": 2.07, "unenhanced_sommerfeld_coefficient_mJ_per_K2_per_mol_of_atoms": 4.87, "density_g_per_cm3": 10.97, "volume_Å3_per_atom": 24.64, "magnetic_order": "antiferromagnetic", "kind_of_order_is_decided_in_this_method": false, "net_moment_μB_per_formula_unit": 0.0, "formation_energy_with_spin_orbit_eV_per_atom": -0.878, "band_gap_with_spin_orbit_eV": 0.0, "states_at_fermi_level_with_spin_orbit_per_eV_per_atom": null, "dimensions_of_bonding": 3, "is_polar": false, "nearest_neighbours_Å": {"Pd–Bi": 2.88, "Yb–Pd": 2.88}, "neighbours": {"Yb": "4 Pd at 2.88 Å and 6 Bi at 3.33 Å", "Pd": "4 Bi at 2.88 Å and 4 Yb at 2.88 Å", "Bi": "4 Pd at 2.88 Å and 6 Yb at 3.33 Å"}, "lowest_mixture_of_other_formulas": [{"formula": "YbPd2Bi", "space_group": "Fm-3m", "share_of_atoms": 0.593, "formation_energy_eV_per_atom": -0.712, "structure_is_from": "the Materials Project"}, {"formula": "Yb4Bi3", "space_group": "I-43d", "share_of_atoms": 0.259, "formation_energy_eV_per_atom": -1.065, "structure_is_from": "the Materials Project"}, {"formula": "YbPdBi2", "space_group": "P4/nmm", "share_of_atoms": 0.148, "formation_energy_eV_per_atom": -0.661, "structure_is_from": "OQMD"}], "energy_above_that_mixture_meV_per_atom": -85}, "measured": ["Measured: Sommerfeld coefficient 80 mJ/(K²·mol of atoms) (MgAgAs type)."], "notes_on_the_results": {"notes": ["The values with spin–orbit coupling rest on a further run, with no atom moved and the spins started along c. All the others leave it out. Its states at the Fermi level have no value with spin–orbit coupling, since the further runs, on their own k-points, don't agree well enough with the ground state.", "Learned potentials relaxed some other structures of this formula and put them higher, and DFT didn't calculate them, so one may still be lower. The nearest are in space groups Pnma and P-62m, and are estimated to lie about 10 and 80 meV per atom higher.", "The relaxed crystal is itself among the listed phases, one from the Materials Project, and the Materials Project or the COD lists a sample in its space group.", "The magnetic order is undecided, since the lowest states are too close to rank with confidence.", "Spin–orbit coupling takes its largest spin moment from 0.38 to 0.26 μB."]}, "run_times": {"relaxation_and_ground_state": ["r²SCAN+rVV10 single point, 6 runs: from 5 s (3 atoms, 9×9×9 k-mesh, light settings) to 71 s (6 atoms, 432 k-points, spin-polarised, light settings) on 4 vCPUs (AMD EPYC), summing to 3.0 min.", "r²SCAN+rVV10 single point, 3 runs (spin-polarised): from 37 s (12 atoms, 216 k-points, light settings) to 16 min (12 atoms, 864 k-points) on 16 vCPUs (AMD EPYC), summing to 18 min.", "r²SCAN+rVV10 relaxation (3 atoms, 8×8×8 k-mesh, spin-polarised, 8 steps): 1.9 min on 4 vCPUs (AMD EPYC).", "r²SCAN+rVV10 relaxation, 2 runs (3 atoms, spin-polarised, 4 steps): 61 s (14×14×14 k-mesh) and 63 s (3,456 k-points) on 16 vCPUs (AMD EPYC).", "r²SCAN+rVV10 single point with band energies (12 atoms, 864 k-points, bands at 90 k-points, spin-polarised): 22 min on 16 vCPUs (AMD EPYC).", "r²SCAN+rVV10 single point with density of states (12 atoms, 75 k-points, 600-point k-mesh for the density of states, spin-polarised): 61 s on 16 vCPUs (AMD EPYC).", "r²SCAN+rVV10+SOC single point with density of states (12 atoms, 75 k-points, 600-point k-mesh for the density of states): 5.1 min on 16 vCPUs (AMD EPYC).", "Together these used 13 vCPU-hours."]}}